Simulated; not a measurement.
{"formula": "Y4CBiSb", "space_group": "Cmcm", "property": "orbital make-up of the electronic states", "method": {"name": "r²SCAN+rVV10, with Löwdin's projections of the states", "program": "our DFT code", "known_error": "In our tests on 61 crystals, our DFT code and VASP agreed within 0.05 eV on a centre and 1 point on a share nine times in ten, but another choice of orbitals often changes a share by 10 to 60% of itself, and typically moves a centre by 0.1 eV, or by 0.3 for an early metal's d and 0.7 for a metal's p."}, "notes": ["Our DFT code projects the states on free atoms' orbitals, made orthogonal by Löwdin's method, and our own script averages over energy, so counts and shares are approximate.", "A shell's centre is the mean energy of the middle 80% of its filled states, over all its element's atoms, and its marks are the means around their 10% and 90% points. Its count includes its share of the bonds, so a formally empty shell has one too.", "Energies are from the Fermi level, and states are counted down to −17 eV. A shell may have gaps between its marks, so its centre is a mean and needn't be a level. Weight in a distant band can pull a mark far out, and the centre too.", "Densities of states are of both spins, and are converged to about 5%, except beside narrow peaks and in dips. Those at the Fermi level are averaged over about 0.1 eV, so beside a steep edge they take in its tail.", "The rest of the states lies in shells that aren't named, such as most elements' outer s, or in no orbital, as between the atoms. Most metals' empty p shells aren't projected on, so their neighbours' counts and shares take in part of that weight.", "The d shell of Y is wide enough to take in part of the neighbours' states, so its weight in the filled states and at the Fermi level can be too high.", "These states are calculated without spin–orbit coupling, which would split Bi 6p and Sb 5p.", "The remaining notes are on the crystal's structure and ground state.", "r²SCAN+rVV10 can give a metal moments that are too large, or that the real one lacks, and can choose the wrong order."], "structure": {"cell": {"a": 6.759, "b": 15.849, "c": 6.76}, "sites": [["Y", "4c", 0, 0.0906, 0.25], ["Y", "4c", 0, 0.4065, 0.25], ["Y", "8d", 0.25, 0.25, 0], ["C", "4c", 0, 0.2493, 0.25], ["Bi", "4c", 0, 0.6056, 0.25], ["Sb", "4c", 0, 0.8913, 0.25]], "relaxed_in": "r²SCAN+rVV10", "starting_structure": "a calculated one from the Alexandria database"}, "values": {"filled_shells": {"Y 4d": {"electrons_per_atom": 2.0, "centre_eV": null, "lower_mark_eV": null, "upper_mark_eV": -0.2}, "C 2p": {"electrons_per_atom": 3.3, "centre_eV": -2.73, "lower_mark_eV": -4.2, "upper_mark_eV": -1.7}, "Bi 6s": {"electrons_per_atom": 1.6, "centre_eV": -11.69, "lower_mark_eV": -11.9, "upper_mark_eV": -11.1}, "Bi 6p": {"electrons_per_atom": 3.8, "centre_eV": -3.23, "lower_mark_eV": -4.5, "upper_mark_eV": -2.4}, "Sb 5s": {"electrons_per_atom": 1.5, "centre_eV": -10.05, "lower_mark_eV": -10.3, "upper_mark_eV": -9.4}, "Sb 5p": {"electrons_per_atom": 3.9, "centre_eV": -3.29, "lower_mark_eV": -4.5, "upper_mark_eV": -2.4}}, "states_at_the_fermi_level_per_eV_per_atom": 0.72, "mean_states_per_eV_per_atom_in_ranges_from_the_fermi_level": {"−1.5 to 0 eV": 0.23, "−0.3 to 0 eV": 0.62, "0 to 0.3 eV": 0.78, "0 to 1.5 eV": 0.84}, "shares_at_the_fermi_level_percent": {"Y 4d": 88, "C 2p": 3, "Sb 5p": 2, "Bi 6p": 2, "the rest": 6}, "states_at_the_fermi_level_per_eV_per_atom_of_its_element": {"Y 4d": 1.1, "C 2p": 0.13, "Bi 6s": 0.01, "Bi 6p": 0.085, "Sb 5s": 0.01, "Sb 5p": 0.086}}, "ground_state": {"method": "r²SCAN+rVV10", "program": "our DFT code", "energy_above_hull_meV_per_atom": 27, "magnetic_order": "ferromagnetic", "kind_of_order_is_decided_in_this_method": false}, "notes_on_the_results": {"notes": ["Part of Y 4d lies far down, among the s bands, which pull its lower mark down to −7.9 eV, and can pull its centre too, which comes out at −2.77 eV, so neither is given as a value.", "Within 1.5 eV of the Fermi level the density of states, per eV and atom and averaged over about 0.1 eV, is highest (1.21) at +1.45 eV. Within 1.5 eV of the Fermi level it is lowest (0.045) at −0.90 eV."]}, "run_times": {"this_property": ["Our DFT code, r²SCAN+rVV10 single point with density of states, 2 runs (14 atoms, 1,210-point k-mesh for the density of states, spin-polarised): 2.3 min (6×6×6 k-mesh) and 3.2 min (648 k-points) on 16 vCPUs (AMD EPYC)."]}}